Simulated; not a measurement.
{"formula": "CsAu3Se2", "space_group": "P-3m1", "property": "infrared spectrum", "method": {"name": "r²SCAN+rVV10, from the harmonic vibrations at Γ and the Born charges, with the response to a field in r²SCAN", "program": "dft", "known_error": "In our tests of r²SCAN on 200 measured infrared and Raman lines of 41 crystals, half of the frequencies were within 1.6% and nine in ten within 7%, soft ones worst, but no intensity was compared with a measurement."}, "notes": ["Only a few kinds of bond are examined in naming a mode's motion, so it may also stretch others.", "The lines are at their harmonic, transverse frequencies. Stability away from Γ wasn't calculated. Intensities are areas, averaged over directions and for a mole of the formula as it's written. A relative one has the largest as 100, and is null where symmetry forbids the line. Brackets give the direction of the field that is absorbed. Only the main shares of the kinetic energy are given.", "The values leave out spin–orbit coupling.", "The remaining notes are on the crystal's structure and ground state.", "The gap in r²SCAN+rVV10 is typically 20 to 30% too narrow, by our tests.", "With spin–orbit coupling a gap in r²SCAN+rVV10 is usually too narrow, so it needn't be nearer the real one than the gap without."], "values": {"infrared_active_lines": 7, "strongest_line_cm-1": 209, "its_intensity_km_per_mol": 90.0, "total_intensity_km_per_mol": 166, "highest_polar_longitudinal_frequency_cm-1": 245, "lines": [{"frequency_cm-1": 42, "symmetry": "A2u (∥ c)", "relative_intensity": 17, "raman_active": false, "kinetic_energy": "Cs 85%"}, {"frequency_cm-1": 43, "symmetry": "Eu (⊥ c)", "relative_intensity": 0, "raman_active": false, "kinetic_energy": "Au 100%"}, {"frequency_cm-1": 44, "symmetry": "A1u", "relative_intensity": null, "raman_active": false, "kinetic_energy": "Au 100%"}, {"frequency_cm-1": 57, "symmetry": "Eu (⊥ c)", "relative_intensity": 27, "raman_active": false, "kinetic_energy": "Cs 58%, Au 40%"}, {"frequency_cm-1": 66, "symmetry": "A2u (∥ c)", "relative_intensity": 2, "raman_active": false, "kinetic_energy": "Au 78%, Se 22%"}, {"frequency_cm-1": 69, "symmetry": "Eu (⊥ c)", "relative_intensity": 11, "raman_active": false, "kinetic_energy": "Au 50%, Cs 27%, Se 23%"}, {"frequency_cm-1": 171, "symmetry": "Eg", "relative_intensity": null, "raman_active": true, "kinetic_energy": "Se 100%", "motion": "stretches Au–Se"}, {"frequency_cm-1": 209, "symmetry": "Eu (⊥ c)", "relative_intensity": 100, "raman_active": false, "kinetic_energy": "Se 56%, Au 43%", "motion": "stretches Au–Se"}, {"frequency_cm-1": 212, "symmetry": "A1g", "relative_intensity": null, "raman_active": true, "kinetic_energy": "Se 100%", "motion": "stretches Au–Se"}, {"frequency_cm-1": 243, "symmetry": "A2u (∥ c)", "relative_intensity": 27, "raman_active": false, "kinetic_energy": "Se 57%, Au 43%", "motion": "stretches Au–Se"}]}, "structure": {"cell": {"a": 6.282, "c": 5.144}, "sites": [["Cs", "1a", 0, 0, 0], ["Au", "3f", 0.5, 0, 0.5], ["Se", "2d", "1/3", "2/3", 0.1796]], "relaxed_in": "r²SCAN+rVV10", "starting_structure": "a measured one from the Crystallography Open Database"}, "ground_state": {"method": "r²SCAN+rVV10", "program": "dft", "energy_above_hull_meV_per_atom": 0, "magnetic_order": "none"}, "notes_on_the_results": {"notes": ["By symmetry, the optical modes are A1g + Eg, seen in Raman spectra alone; 3A2u + 4Eu, seen in infrared spectra alone; and A1u, seen in neither.", "The Born charges, as means over directions and each element's atoms, are 1.45 for Cs, 0.24 for Au and −1.09 for Se. A line's dipole needn't follow from the mean Born charges, since their principal values run from −0.45 to 1.34 for Au."]}, "run_times": {"this_property": ["r²SCAN+rVV10 finite-difference Γ-point phonons with their ground state (6 atoms, 150 k-points): 26 s on 16 vCPUs (AMD EPYC).", "r²SCAN DFPT permittivity and Born charges with their ground state (6 atoms, 150 k-points, further k-points of its own for the field's response): 23 s on 16 vCPUs (AMD EPYC).", "Together these used 13 vCPU-minutes."]}}